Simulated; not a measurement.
{"formula": "Nb2Ni2Au", "space_group": "P4/mbm", "property": "optical response and colour of a metal", "method": {"name": "r²SCAN", "program": "dft", "known_error": "In our tests on 21 metals, its reflectance near 633 nm missed the measured one by 4 percentage points in the median, but by 19 to 28 in copper, TiN and AuAl₂, and in an earlier test by 38 in VN."}, "notes": ["The spectrum is that of independent particles, without local fields or spin–orbit coupling. The free electrons' damping isn't calculated, but taken as 0.1 eV. The transitions between bands are smeared by 0.1 eV, and their lifetimes, which would smooth peaks and dips, are left out.", "A reflectance is a flat surface's at normal incidence, and the colour is that of its mirror reflection in daylight. They and ε are means over polarisations. The film is free-standing and has that mean ε, and the sunlight is AM1.5G. The sphere is far smaller than the wavelength, and a value for a range is a mean over photon energy. The dip is the lowest clear local minimum from 390 to 750 nm, and its place is only rough.", "r²SCAN puts the filled d bands of Au too high, so any transitions from them begin too low, in a true metal by some tenths of an eV.", "The lowest plasmon is taken as the first energy at which ε₁ rises through zero with an ε₂ under 2, or under 5 if that zero is sharp. The strongest peak of energy loss can lie far higher. Over 8 eV ε₁ often grazes zero, so the plasmon can be many eV wide, and another zero could have counted. Its energy hasn't been tested against measurement."], "values": {"unscreened_plasma_energy_of_free_electrons_eV": 3.33, "least_unscreened_plasma_energy_over_polarisations_eV": 2.68, "polarisation_of_plasmon_and_onset": "along c", "lowest_plasmon_eV": 10.17, "interband_onset_eV": null, "reflectance_percent": {"450 nm": 56, "550 nm": 55, "633 nm": 53, "650 nm": 54}, "permittivity_at_633_nm": {"ε1": 6.7, "ε2": 24}, "dip_in_reflectance": {"wavelength_nm": 600, "reflectance_percent": 51}, "interband_ε2": {"0.5 eV": 70, "0.75 eV": 37, "1 eV": 26, "1.25 eV": 31, "1.5 eV": 29, "2 eV": 23, "3 eV": 23, "5 eV": 10}, "colour_CIELAB": {"L*": 79, "a*": -4, "b*": -2, "C*": 4}, "sunlight_absorbed_by_an_opaque_piece_percent": 43, "daylight_through_a_10_nm_film_percent": 16, "width_of_hyperbolic_range_eV": 0.0, "absorption_of_a_small_sphere_in_water_um2_per_um3": {"400 to 700 nm": 9.6, "700 to 1350 nm": 4.2}, "mean_interband_ε2_from_800_to_2500_nm": 35}, "structure": {"cell": {"a": 6.757, "c": 3.238}, "sites": [["Nb", "4g", 0.1727, 0.6727, 0], ["Ni", "4h", 0.3742, 0.8742, 0.5], ["Au", "2b", 0, 0, 0.5]], "relaxed_in": "r²SCAN", "starting_structure": "a calculated one from the Alexandria database"}, "ground_state": {"method": "r²SCAN", "program": "dft", "energy_above_hull_meV_per_atom": 52, "magnetic_order": "none"}, "notes_on_the_results": {"notes": ["The free electrons' plasma energy is 3.33 eV (2.7 across c and 4.3 along c). The plasmon is given for light polarised along c, where the crystal conducts best. That polarisation's ε₁ first rises through zero at 0.99 eV, but with an ε₂ of 27 that is too damped to count as a plasmon. The lowest zero that is sharp, or has little loss, is the plasmon at 10.17 eV.", "Up to 8 eV, the mean ε₂ of the transitions between bands has a local peak of 31 at 2.4 eV. For light polarised along c, the ε₂ of the transitions between bands is already over 1 at 0.3 eV, the lowest energy that is looked at, so no onset is given. A clear window, in which it stays under 1 just above the plasmon, is looked for only where the plasmon lies under 5 eV.", "At 633 nm, depending on the polarisation, it reflects 55% across c and 48% along c, a contrast of 8 points by the unrounded values.", "The absorption of a small sphere of it in water has no strong, clear peak between 0.5 and 5 eV, but rises to 51 μm² per μm³ by 5 eV. The sphere's plasmon needs ε₁ near −3.5 and a small ε₂.", "From 2.43 eV to 3.08 eV, ε₁ is negative for one polarisation and positive for another, and that is the widest of several such stretches. But to count as hyperbolic it has to be larger in size than ε₂ in both, and no such range is 0.05 eV wide. Within that stretch it comes nearest at 2.72 eV, where ε is −1.4 + 22i across c and 6.1 + 28i along c."]}, "run_times": {"this_property": ["r²SCAN single point with independent-particle optics (10 atoms, 400 k-points, 200-point k-mesh for the optics, 170 bands, k·p interpolation between the k-points): 2.1 min on 4 vCPUs (AMD EPYC)."]}}